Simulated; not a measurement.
{"formula": "Sr2Fe2O5", "space_group": "Pbcm", "property": "orbital make-up of the electronic states", "method": {"name": "r²SCAN+U (U = 2.5 eV on Fe), with Löwdin's projections of the states", "program": "our DFT code", "known_error": "In our tests on eleven compounds of Cr to Ni, VASP's U, which acts on other orbitals than our DFT code's, gave the d states 1 to 9 points more of the valence edge, in one made the lowest empty state another band's, and moved the d states' centre up by up to 0.4 eV and the anion's p down by up to 0.6 in the five where those were compared, while another choice of orbitals often changes a share by 10 to 60% of itself."}, "notes": ["Our DFT code projects the states on free atoms' orbitals, made orthogonal by Löwdin's method, and our own script averages over energy, so counts and shares are approximate.", "A shell's centre is the mean energy of the middle 80% of its filled states, over all its element's atoms, and its marks are the means around their 10% and 90% points. Its count includes its share of the bonds, so a formally empty shell has one too.", "What a shell has below the lowest energy that is counted, as in the 2s bands of N, O and F, is left out, so its count can be short.", "Energies are from the valence-band top, and states are counted down to −12 eV. A shell may have gaps between its marks, so its centre is a mean and needn't be a level. Weight in a distant band can pull a mark far out, and the centre too.", "The U lowers the filled states of the shell that it acts on and raises the empty ones, so these figures depend on its size.", "The shares of the highest filled and the lowest empty state are means over any states that are degenerate with them. Those within 0.3 eV can differ, since a flatter band nearby can outweigh that state.", "The rest of the states lies in shells that aren't named, such as most elements' outer s, or in no orbital, as between the atoms. Most metals' empty p shells aren't projected on, so their neighbours' counts and shares take in part of that weight.", "The empty d shell of Sr is projected on for the shares, and not for the counts.", "The d shell of Sr is wide enough to take in part of the neighbours' states, so its weight in the filled states can be too high.", "The remaining notes are on the crystal's structure and ground state.", "In our tests on oxides, the gap in r²SCAN with a U missed measured ones by 0.5 eV on average, and was about as often too wide as too narrow.", "r²SCAN+U can choose the wrong magnetic order, or give one to a crystal that really has none."], "values": {"filled_shells": {"Fe 3d": {"electrons_per_atom": 5.7, "centre_eV": -5.71, "lower_mark_eV": -6.8, "upper_mark_eV": -1.9}, "O 2p": {"electrons_per_atom": 5.2, "centre_eV": -2.66, "lower_mark_eV": -5.3, "upper_mark_eV": -1.1}}, "shares_within_0.3_eV_of_the_valence_band_top_percent": {"O 2p": 79, "Fe 3d": 18, "the rest": 3}, "shares_within_0.3_eV_of_the_conduction_band_bottom_percent": {"Fe 3d": 87, "O 2p": 9, "Sr 4d": 2, "the rest": 2}, "shares_of_the_highest_filled_state_percent": {"O 2p": 82, "Fe 3d": 16, "the rest": 3}, "shares_of_the_lowest_empty_state_percent": {"Fe 3d": 88, "O 2p": 6, "Sr 4d": 2, "the rest": 3}}, "structure": {"cell": {"a": 5.545, "b": 11.409, "c": 15.475}, "sites": [["Sr", "8e", 0.005, 0.2415, 0.1086], ["Sr", "8e", 0.4937, 0.0084, 0.1087], ["Fe", "4a", 0, 0, 0], ["Fe", "4c", 0.4997, 0.25, 0], ["Fe", "4d", 0.0406, 0.4657, 0.25], ["Fe", "4d", 0.459, 0.7843, 0.25], ["O", "4d", 0.1246, 0.8199, 0.25], ["O", "4d", 0.375, 0.43, 0.25], ["O", "8e", 0.0156, 0.0254, 0.1397], ["O", "8e", 0.2507, 0.1243, 0.5103], ["O", "8e", 0.2493, 0.6256, 0.5065], ["O", "8e", 0.488, 0.2245, 0.1396]], "relaxed_in": "r²SCAN+U (U = 2.5 eV on Fe)", "starting_structure": "a calculated one from the Materials Project"}, "ground_state": {"method": "r²SCAN+U", "program": "our DFT code", "energy_above_hull_meV_per_atom": 0, "magnetic_order": "ferrimagnetic"}, "notes_on_the_results": {"notes": ["The remaining notes are on the crystal's structure and ground state.", "Its opposed Fe moments are equal, as in an antiferromagnet, and it counts as ferrimagnetic only because no symmetry relates their sites."]}, "run_times": {"this_property": ["Our DFT code, r²SCAN+U single point with density of states, 2 runs (72 atoms, 45 k-points, 200-point k-mesh for the density of states, spin-polarised): 11 to 12 min each on 16 vCPUs (AMD EPYC).", "Of these, the runs added for the analysis of the shells (methods run: r²SCAN+U) used 3.0 vCPU-hours.", "Of these, the runs added for the analysis of the band edges (methods run: r²SCAN+U) used 3.2 vCPU-hours.", "A calculation may also rest on runs that weren't added for it."]}}